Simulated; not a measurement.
{"formula": "Pb4EuSb3O13", "space_group": "Cm", "property": "effective masses", "method": {"name": "r²SCAN without spin–orbit coupling or phonons, as the bare bands' conductivity masses, averaged over each edge's carriers at 300 K", "program": "The DFT code and BoltzTraP2 26.3.1"}, "notes": ["A carrier's mass is the harmonic mean over directions.", "The distance to the next band is the least at one k-point, among the states within 0.1 eV of the edge.", "A density-of-states mass is that of one band with both spins which would hold as many carriers.", "Spin–orbit coupling on its heavy atoms can change the masses markedly.", "The moments are held in their order, which a real crystal may have lost at 300 K. Another order, even of nearly the same energy, can halve or double a heavy mass.", "Values are capped at 50 mₑ. A heavier mass is only rough, and the interpolation's noise can make it far too light.", "Coordinates of k are in the reciprocal axes of the conventional cell.", "The remaining notes are on the crystal's structure and ground state.", "r²SCAN puts Eu's filled 4f levels too high, which narrows the gap of a compound of divalent Eu or closes it, and its volume can be 5% too small. It also binds trivalent Eu too weakly, by about 0.6 eV for each Eu atom beyond its usual error, in our test against measurement.", "Beside the open 4f shell of trivalent Ce, Eu or Yb, the gap in r²SCAN usually opens at the 4f levels, and was 4 to 8 times too narrow in our tests on five oxides.", "r²SCAN can choose the wrong magnetic order, or give one to a crystal that really has none."], "caution": "Some of these results are doubtful; see the notes after them.", "structure": {"cell": {"a": 13.098, "b": 7.596, "c": 7.658, "beta": 125.01}, "sites": [["Pb", "2a", 0, 0, 0], ["Pb", "2a", 0.0162, 0, 0.5152], ["Pb", "4b", 0.256, 0.2547, 0.4794], ["Eu", "2a", 0.5079, 0, 0.499], ["Sb", "2a", 0.5061, 0, 0.9975], ["Sb", "4b", 0.2556, 0.2505, 0.9984], ["O", "2a", 0.1954, 0, 0.9585], ["O", "2a", 0.4252, 0, 0.6914], ["O", "2a", 0.5956, 0, 0.3104], ["O", "2a", 0.8141, 0, 0.0275], ["O", "2a", 0.8867, 0, 0.6356], ["O", "4b", 0.1229, 0.3051, 0.0445], ["O", "4b", 0.1404, 0.2748, 0.6912], ["O", "4b", 0.3677, 0.2276, 0.3099], ["O", "4b", 0.3929, 0.1964, 0.9626]], "relaxed_in": "r²SCAN", "starting_structure": "a guess, made by putting other elements into another crystal's structure, and relaxing or resizing it with learned potentials"}, "values": {"electron_mass_mₑ": "over 50", "electron_masses_by_direction_mₑ": {"at 8° from a": 42, "along b": "over 50", "at 8° from the normal to the ab plane": "over 50"}, "electron_density_of_states_mass_mₑ": 15, "effective_density_of_conduction_states_at_300_K_per_cm3": 1.4e+21, "conduction_bottom_at": "Γ", "distance_to_the_next_conduction_band_of_its_spin_eV": 0.82, "distance_to_the_conduction_bottom_of_the_other_spin_eV": 0.81, "hole_mass_mₑ": 4.4, "hole_masses_by_direction_mₑ": {"along a": 2.2, "along b": 4.8, "normal to the ab plane": "over 50"}, "hole_density_of_states_mass_mₑ": 4.1, "effective_density_of_valence_states_at_300_K_per_cm3": 2.1e+20, "valence_top_at": "zone-boundary point k = (1, 0, 0)", "distance_to_the_next_valence_band_of_its_spin_eV": 0.03, "distance_to_the_valence_top_of_the_other_spin_eV": 0.43}, "ground_state": {"method": "r²SCAN", "program": "dft", "energy_above_hull_meV_per_atom": 0, "magnetic_order": "ferromagnetic", "kind_of_order_is_decided_in_this_method": false}, "notes_on_the_results": {"notes": ["Electrons, whose edge lies at Γ: 42.1 mₑ at 8° from a, 110 along b and 260 at 8° from the normal to the ab plane, with a harmonic mean of 81. Their density-of-states mass, that of one band with both spins which would hold as many carriers as all their valleys do, is 14.7 mₑ. At the edge's own wavevector, the next band of its spin lies 0.82 eV higher. Among the states within 0.1 eV of the edge, that vertical distance is no smaller. The other spin's edge lies about 0.81 eV higher.", "Holes, whose edge lies at the zone-boundary point k = (1, 0, 0): 2.18 mₑ along a, 4.79 along b and 57 normal to the ab plane, with a harmonic mean of 4.37. Their density-of-states mass, that of one band with both spins which would hold as many carriers as all their valleys do, is 4.08 mₑ. At the edge's own wavevector, the next band of its spin lies 0.12 eV lower. Among the states within 0.1 eV of the edge, that vertical distance falls to about 0.03 eV. The other spin's edge lies about 0.43 eV lower.", "HSE06 puts the valence top at zone-boundary point k = (0.5, 0.5, −0.5), so the holes' masses may differ from these.", "HSE06 puts the conduction bottom in the other spin, so the electrons' masses may differ from these.", "The gap of these bands, 0.73 eV, is well under HSE06's, 2.50, so their edges may be other states than the real ones, or have other shapes.", "The remaining notes are on the crystal's structure and ground state.", "The crystal's relaxation began in space group R3m with 21 atoms in the primitive cell, and didn't keep that symmetry.", "Its Eu has a moment of about 6 μB, which marks it as trivalent, or nearly so. The real trivalent ion has no moment in its ground state, since its orbital moment, which is left out here, cancels its spin. r²SCAN also puts its one empty majority-spin 4f level at or just above the Fermi level, which closes any real gap or makes it far too narrow.", "The magnetic order is undecided, since the lowest states are too close to rank with confidence. The spins lie 7.6 Å or more apart and hardly couple, so they would be paramagnetic at all but the lowest temperatures."], "on_the_method": {"known_error": "We have no test on magnets or on bands as narrow as its electrons' and holes', whose masses depend strongly on the functional, and whose real carriers often hop as small polarons."}}, "run_times": {"this_property": ["r²SCAN single point with band energies, 5 runs (21 atoms, 5×5×5 k-mesh, spin-polarised): from 46 s (bands at 300 k-points) to 6.1 min (bands at 320 k-points) on 16 vCPUs, summing to 12 min.", "BoltzTraP2, band interpolation and Boltzmann transport (21 atoms, 6 bands, 317 irreducible k-points): 5 s on 4 vCPUs (AMD EPYC).", "Together these used 3.3 vCPU-hours."]}}